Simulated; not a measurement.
{"formula": "Ag3HfF7", "space_group": "Cm", "property": "point defect", "of": {"defect": "Ag on Hf's site"}, "method": {"name": "r²SCAN supercell at one k-point, searched from several starting structures in PBEsol, corrected for its size, and set against HSE06's band edges", "program": "VASP 6.6.1, with our DFT code for the band edges and the permittivity, and pydefect 0.10.1 for the correction"}, "notes": ["Charges from +3 to −3 were calculated, in a supercell of 55 atoms whose images lie 9.6 Å apart. There, at one mean-value k-point, away from Γ, VASP relaxed 26 defect structures with PBEsol, and then, with r²SCAN, the best at each charge that the defect held. A relaxation stops, often at its first step in the second functional, once it is predicted to gain under 4 meV more in the first or 8 meV in the second, and that gain is counted. One that runs out of steps may have up to 50 meV left. The size correction (after Kumagai and Oba) uses a static permittivity of 7 to 35 by axis.", "The band edges are HSE06's, by our DFT code, 3.5 eV apart. Aligned by the mean electrostatic potential, HSE06's valence-band top lies 1.05 eV below r²SCAN's, and its conduction-band bottom 0.47 eV above r²SCAN's, whose gap is 1.97 eV with the supercell's settings. These values leave out spin–orbit coupling, which narrows the ground state's gap by 0.09 eV. Unless it is said below, a deep level stays put while those edges move, so its depth changes by that edge's shift.", "Each charge's spin was chosen at a k-point that splits degenerate levels, and in PBEsol unless another came close there, so a higher one may be the true one. Only the nearest neighbours are listed, so longer bonds may be left out.", "The remaining notes are on the crystal's structure and ground state.", "r²SCAN puts Cu's and Ag's filled d levels too high, so such a compound's gap is typically 1 to 2 eV too narrow, and can close."], "caution": "Some of these results are doubtful; see the notes after them.", "structure": {"cell": {"a": 7.723, "b": 7.587, "c": 6.26, "beta": 119.99}, "sites": [["Ag", "2a", 0, 0, 0], ["Ag", "4b", 0.0086, 0.2142, 0.6043], ["Hf", "2a", 0.5547, 0, 0.1056], ["F", "2a", 0.3402, 0, 0.2049], ["F", "2a", 0.6288, 0, 0.8291], ["F", "2a", 0.8664, 0, 0.2779], ["F", "4b", 0.1432, 0.2883, 0.3343], ["F", "4b", 0.364, 0.1878, 0.8619]], "relaxed_in": "r²SCAN", "starting_structure": "a calculated one from the Alexandria database"}, "values": {"stable_charges": null, "transition_levels": null}, "ground_state": {"method": "r²SCAN", "program": "our DFT code", "energy_above_hull_meV_per_atom": 14, "magnetic_order": "none"}, "notes_on_the_results": {"notes": ["The defect's levels aren't settled, since at a charge of −1, −2 and −3 the whole cell rearranged. Started from the same rearrangement, the perfect supercell gains nothing that matters in PBEsol, so the rearrangement is the defect's own, and reaches too far for this cell.", "The study goes on without counting those runs of the defect, so none of the numbers below is settled. That leaves no calculated state at a charge of −1, −2 and −3, though one there may be stable. It may lie far lower, so any formation energy below may be far too high, and any charge beyond those that were calculated is a guess. As the Fermi level rises through the gap, the defect's charge goes from +2 to 0. (+2/0) lies 0.30 eV above the valence-band top and 3.19 eV below the conduction-band bottom. It takes more than one electron at once, but there the charge +1 lies 0.06 eV higher, so near that a negative U isn't shown. At a charge of +2 the hole has a wide orbital made of the band's own states, so that hole's energy is counted from the valence-band top, and moves with it from r²SCAN to HSE06. But one of the defect's orbitals is on the border between those that move with their band edge and those that don't, which leaves its donor level (between 2.67 and 3.19 eV below the conduction-band bottom) and its deepest level (between 0.30 and 0.82 eV from the nearer band edge) unsettled.", "At a charge of 0, with one unpaired electron and 52% of the atoms' spin on three Ag, it has 4 F at 2.08 to 2.17 Å, where Hf had 7 F at 2.03 to 2.09 Å (of which 3 F are now 2.70 to 3.05 Å away), and lies 0.3 Å off the site, and one F atom has moved 2.1 Å away from the defect's site. At a charge of +2, with three unpaired electrons and 52% of the atoms' spin on five Ag and one F, it has 5 F at 2.03 to 2.35 Å, where Hf had 7 F at 2.03 to 2.09 Å (of which 2 F are now 2.67 to 2.87 Å away), and 2 F atoms have moved 0.7 to 1.0 Å off their sites.", "Formation energy, not settled: 0.98 eV with the Fermi level in mid-gap (0.38 eV at the valence-band top and 0.98 eV at the conduction-band bottom), under the conditions of growth that favour the defect most, with chemical potentials, counted from the elements at 0 K, of −0.59 eV for Ag and −13.76 eV for Hf, in equilibrium with solid AgF from our own calculations, solid Ag₂HfF₆ (structure by analogy) and solid Ag₃F₄ (structure by analogy). Under the conditions that favour it least, it costs 0.84 eV more. These energies put the crystal 14 meV per atom above its competing phases of other formulas, which is within the functional's error, so it is taken as level with them, which narrows the chemical potentials' range or fixes them.", "At a charge of +1 the defect can capture an electron from the conduction-band bottom, which frees 3.25 eV. Its luminescence isn't settled, since its levels aren't, so these numbers are only for information. The atoms then rearrange, by 20.7 amu^½ Å in mass-weighted distance, and give 1.27 eV to phonons, so the emission peaks at 1.98 eV. Of that relaxation, 0.41 eV is the correction for the cell's size, mostly for the ions' polarisation beyond it. The motion and its forces are only those within the cell. An atom moves by 1.5 Å or more, so that distance is too long if a like site lies nearer. By the forces that set off that motion, the phonons' mean energy is 12 meV, and so the Huang–Rhys factor is 109. That makes the band 0.29 eV wide at half its height in the cold, and 0.61 eV at 300 K. The two states' parabolas cross 0.78 eV up, which is the classical barrier to capture without light. Any error in HSE06's gap passes into these energies. This capture is at the level (+1/0), 0.24 eV above the valence-band top and 3.25 eV below the conduction-band bottom. That isn't among the levels above, since the state at a charge of +1 misses being stable by 0.06 eV where it comes nearest. In that state, it has 4 F at 2.02 to 2.11 Å, where Hf had 7 F at 2.03 to 2.09 Å (of which 3 F are now 2.74 to 3.07 Å away), and lies 0.8 Å off the site, and one Ag atom has moved 0.8 Å towards the defect's site.", "At a charge of +3, +2, +1, −2 and −3 at least one starting structure didn't settle, or rearranged the whole cell, and is left out. Where Ag has a partly filled d or f shell, its levels are less sure, since r²SCAN misplaces such a shell. The spin isn't settled, since with one unpaired electron the charge of +2 lies only about 0.01 eV higher than with three.", "These further numbers aren't settled. States at a charge of −1, −2 and −3 aren't counted, since the whole cell rearranged. If they are counted, then by r²SCAN's own states, at +3, +2, +1, 0, −1, −2 and −3, (0/−1) lies 1.44 eV above the valence-band top, (−1/−2) lies 1.57 eV below the conduction-band bottom and (−2/−3) lies 0.99 eV below the conduction-band bottom. The formation energy in mid-gap is then 0.67 eV, under the conditions of growth that favour the defect most."], "on_the_method": {"known_error": "This sort of defect wasn't checked systematically, but donors' levels deeper than 0.1 eV were 0.4 eV from measured ones on average, and anion vacancies' 0.6 eV; formation energies were 0.5 eV off for Schottky and Frenkel pairs, nearly all in halides, and a like calculation of neutral oxygen vacancies was 0.8 eV off."}}, "run_times": {"this_property": ["Our DFT code, r²SCAN single point (11 atoms, 60 k-points): 12 s on 4 vCPUs (AMD EPYC).", "Our DFT code, HSE06 single point with band energies (11 atoms, 60 k-points, bands at 3 k-points): 76 s on 16 vCPUs (AMD EPYC).", "Our DFT code, r²SCAN single point with band energies (11 atoms, 128 k-points, bands at 4 k-points): 19 s on 4 vCPUs (AMD EPYC).", "Our DFT code, r²SCAN DFPT Γ-point phonons, permittivity and Born charges with their ground state (11 atoms, 100 k-points, further k-points of its own for the field's response): 63 s on 16 vCPUs (AMD EPYC).", "pydefect, finite-size charge corrections, 32 runs: 2 to 4 s each on 4 vCPUs, summing to 73 s.", "Its runs, timed or not, include those on the perfect crystal, and any on an element, but not those behind its hull of competing phases."]}}